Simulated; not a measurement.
{"film": "amorphous Ga₂O₃", "defect": "an oxygen vacancy", "method": "Plane-wave PAW DFT in VASP 6.6.1, with the potentials In_d, Ga_d_GW, Zn, O and H, at 450 eV, in a periodic amorphous cell of about 72 metal atoms, made self-consistent at the one k-point (¼, ¼, ¼). Each run begins with a rough one in PBEsol, which in a charged cell gives a BRMIX warning, as it starts from neutral atoms. Every run is a single point at a structure that r²SCAN relaxed in our DFT code, in a cell that a learned potential had quenched. A defect's structure is a minimum from a search about one site. It needn't be the lowest there, nor its charge the stable one. The cell has one defect for about 100 O, and a uniform background cancels any charge. Its O are matched to the perfect film's by the least movement, which also names any vacant site, and a distance from the defect is from the nearest of that site and its H. The O K edge is the absorption of X-rays by one O's 1s electron, in the dipole approximation, as the mean of three polarisations. The cell is made self-consistent, without spin, with a whole 1s electron or half of one taken from that O and from the cell, in the meta-GGA r²SCAN or LAK. With that density held, the empty levels are found at four special k-points. A line's energy is its level, plus the cost in total energy of the whole hole in the same functional, plus one constant for each method, which puts crystalline ZnO's highest peak at 537.6 eV, the median of seven published spectra, which span 1.1 eV. Lines are Gaussians, 1 eV wide at half height, and there are no vibrations or excitations of a second electron. Everything is for 528 to 548 eV. The edge is where the cross-section first reaches 0.25 Mb, the mean energy is weighted by it, and a peak is a maximum that stands out by 3% of the highest. An initial-state shift is the depth of r²SCAN's 1s level with no hole, less the mean in the perfect cell. For that, the levels of the half of the atoms that lie furthest from the defect are aligned with the perfect cell's. The O is the hydroxyl's, or at a vacancy the one within 4 Å whose level the vacancy changes most, up or down. It's compared with the O at the same site of the perfect film. A film's spectrum would be the mean over all its O. The initial-state shifts aren't corrected for the charged defect's periodic images or background. In, Ga and Zn count as bonded to O within 2.65, 2.35 and 2.5 Å, and to H within 2.45, 2.2 and 2.25, and H to O within 1.3.", "film's_making": "The film is modelled by 8 cubic, periodic and stoichiometric cells of 180 atoms, with no surface and no hydrogen of their own. A learned potential cooled each from a melt, at 10 K/ps from 1,900 to 700 K, at no pressure. r²SCAN relaxed the cells to zero pressure, though a cube keeps a shear stress of about 1 GPa, and aged them: it put a vacancy (neutral, and +2) or a proton at each O, or a hydride beside each metal atom, relaxed, undid that and relaxed again, and kept any form that was over 0.04 eV lower with no O–O or metal–metal bond. A wider search can still find lower ones. A sputtered or ALD film isn't made so, and its structure may differ.", "known_errors": "At three sites in r²SCAN with a whole hole, a 3×3×3 mesh in place of the four k-points changed the cross-section by 1% on average, and moved the edge and peaks by at most 0.1 eV, though a faint peak can come or go. No larger cell was tried, and no second code has repeated a spectrum.", "lab_check": "Six measured peaks of crystalline β-Ga₂O₃, In₂O₃ and Mg(OH)₂ were compared with our nearest ones. On the scale that we had fixed beforehand, from the highest peaks of ZnO and MgO, r²SCAN's with a whole hole were 1.0 eV off on average, or 30% of the peaks' spacing, which misses our bar of 15%. That matched different peaks of MgO, so after seeing the spectra we set the scale here on ZnO alone. On it the miss is 0.5 eV (15%) with a whole hole in either functional, which is no fresh test. Half a hole does as well on the oxides, but gives no separate first peak in the hydroxide. The heights weren't checked, and we found no measured spectrum of a film like these or of a defect.", "series": "O K edges: oxygen vacancies in amorphous Ga₂O₃", "cell": {"name": "cell 5, site 165", "atoms_with_no_defect": "Ga72 O108", "side_Å": 12.87, "film's_density_g/cm³": 5.26}, "charge": "+2", "metals_about_the_vacant_site_in_the_perfect_film": "Ga3", "atoms_within_4_Å_of_the_defect_or_described_below,_by_their_numbers_in_this_cell,_xyz_in_Å": "the vacant site: 0.00 0.00 0.00; Ga 20: -2.14 0.11 -0.05; Ga 4: 0.59 -1.11 1.74; O 106: -1.33 1.73 -0.12; Ga 41: 0.93 -0.39 -1.99; O 80: -1.60 -1.42 0.79; O 108: -0.15 -1.84 -1.58; O 119: 2.26 0.32 -0.96; O 93: -0.41 0.34 2.57; O 168: 0.84 -2.68 0.70; O 143: 2.35 -0.57 1.59; O 126: 0.05 1.08 -2.70; Ga 22: -0.54 2.54 -1.60; Ga 27: -0.88 -2.99 -0.18; Ga 2: 2.99 1.02 0.70; O 130: -2.79 -0.25 -1.72; O 115: 2.14 2.46 1.54; O 75: -3.35 0.95 1.03; O 160: 0.82 3.44 -0.86; Ga 42: 0.00 2.16 2.97; O 142: 0.33 -2.12 3.29", "O": "atom 80", "is": "the most changed O within 4 Å", "neighbours_(and_how_many_O_each_metal_has)": "Ga at 1.82 Å (4 O), Ga at 1.94 Å (5 O), Ga at 1.98 Å (6 O)", "from_the_defect_Å": 2.28, "in_the_perfect_film": "Ga at 1.79 Å (4 O), Ga at 1.88 Å (5 O), Ga at 1.92 Å (6 O)", "moved_from_there_Å": 0.42, "initial-state_shift_in_r²SCAN_eV": 0.91, "of_which_the_change_from_the_perfect_film_eV": 0.88, "absorption_in_the_perfect_film": {"cross-section_in_Mb_at_every_0.5_eV_from_528_eV": {"r²SCAN, whole hole": "0.00 0.00 0.00 0.00 0.00 0.00 0.00 0.01 0.04 0.12 0.24 0.39 0.53 0.70 0.95 1.20 1.37 1.08 0.69 0.64 0.68 0.73 0.85 0.86 0.76 0.65 0.57 0.63 0.75 0.79 0.67 0.53 0.45 0.37 0.33 0.32 0.30 0.26 0.24 0.24 0.24", "r²SCAN, half a hole": "0.00 0.00 0.00 0.00 0.00 0.00 0.00 0.02 0.05 0.10 0.19 0.30 0.42 0.57 0.77 1.08 1.34 1.12 0.81 0.74 0.72 0.83 0.99 1.05 0.98 0.78 0.71 0.83 0.95 0.95 0.90 0.84 0.69 0.52 0.44 0.40 0.34 0.31 0.29 0.28 0.30", "LAK, whole hole": "0.00 0.00 0.00 0.00 0.00 0.00 0.00 0.01 0.05 0.14 0.26 0.39 0.50 0.67 0.91 1.13 1.32 1.08 0.69 0.61 0.63 0.68 0.81 0.84 0.74 0.62 0.54 0.60 0.71 0.75 0.66 0.52 0.45 0.39 0.34 0.31 0.29 0.25 0.24 0.23 0.24"}, "peaks_in_eV_(and_Mb)": {"r²SCAN, whole hole": "536.0 (1.37), 539.2 (0.88), 542.4 (0.80)", "r²SCAN, half a hole": "536.0 (1.34), 539.5 (1.05), 542.2 (0.97)", "LAK, whole hole": "536.0 (1.32), 539.3 (0.85), 542.4 (0.76)"}, "edge_eV": {"r²SCAN, whole hole": 533.04, "r²SCAN, half a hole": 533.29, "LAK, whole hole": 532.97}, "mean_energy_eV": {"r²SCAN, whole hole": 539.2, "r²SCAN, half a hole": 539.74, "LAK, whole hole": 539.2}}, "absorption_with_the_defect": {"cross-section_in_Mb_at_every_0.5_eV_from_528_eV": {"r²SCAN, whole hole": "0.00 0.00 0.00 0.00 0.00 0.00 0.00 0.00 0.03 0.09 0.34 0.86 1.11 1.08 1.02 0.88 0.85 0.85 0.75 0.61 0.52 0.57 0.73 0.86 0.87 0.82 0.70 0.62 0.62 0.67 0.70 0.64 0.50 0.37 0.28 0.23 0.22 0.24 0.25 0.25 0.25", "r²SCAN, half a hole": "0.00 0.00 0.00 0.00 0.00 0.00 0.00 0.01 0.04 0.13 0.33 0.64 0.85 0.96 1.01 1.05 1.10 1.03 0.82 0.64 0.59 0.65 0.76 0.88 1.03 1.04 0.90 0.85 0.88 0.91 0.93 0.87 0.68 0.50 0.37 0.30 0.29 0.30 0.29 0.28 0.30", "LAK, whole hole": "0.00 0.00 0.00 0.00 0.00 0.00 0.00 0.01 0.04 0.12 0.43 0.91 1.03 1.00 0.93 0.79 0.80 0.82 0.74 0.60 0.52 0.55 0.70 0.83 0.86 0.80 0.66 0.59 0.60 0.64 0.67 0.64 0.52 0.39 0.29 0.24 0.22 0.24 0.25 0.24 0.24"}, "peaks_in_eV_(and_Mb)": {"r²SCAN, whole hole": "534.0 (1.11), 539.8 (0.88), 542.9 (0.70)", "r²SCAN, half a hole": "536.0 (1.10), 540.2 (1.07), 543.0 (0.93)", "LAK, whole hole": "533.8 (1.03), 536.4 (0.82), 540.0 (0.86), 543.0 (0.67)"}, "edge_eV": {"r²SCAN, whole hole": 532.88, "r²SCAN, half a hole": 532.84, "LAK, whole hole": 532.77}, "mean_energy_eV": {"r²SCAN, whole hole": 538.94, "r²SCAN, half a hole": 539.4, "LAK, whole hole": 538.94}}, "change_from_the_perfect_film_eV": {"edge": {"r²SCAN, whole hole": -0.16, "r²SCAN, half a hole": -0.45, "LAK, whole hole": -0.19}, "mean energy": {"r²SCAN, whole hole": -0.26, "r²SCAN, half a hole": -0.34, "LAK, whole hole": -0.26}}, "run_times": ["r²SCAN ground state, with core levels and field gradients, in VASP, 2 runs (179 to 180 atoms): 551 to 764 s each on 16 vCPUs (AMD EPYC).", "r²SCAN single point with a core hole, and its absorption at that density, in VASP, 2 runs (179 to 180 atoms): 3,619 to 4,420 s each on 16 vCPUs (AMD EPYC, Intel Xeon).", "r²SCAN single point with half a core hole, and its absorption at that density, in VASP, 2 runs (179 to 180 atoms): 2,079 to 2,474 s each on 16 vCPUs (AMD EPYC, Intel Xeon).", "LAK single point with a core hole, and its absorption at that density, in VASP, 2 runs (179 to 180 atoms): 2,339 to 3,128 s each on 16 vCPUs (AMD EPYC, Intel Xeon).", "LAK ground state, with core levels and field gradients, in VASP, 2 runs (179 to 180 atoms): 895 to 906 s each on 16 vCPUs (AMD EPYC)."]}